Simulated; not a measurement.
{"property": "migration barrier of a dopant or an impurity", "host": "BeO", "host_structure": "wurtzite", "guest": "S", "defect": "interstitial S", "charge": 2, "unpaired_electrons": 0, "choice_of_charge": "A rough first look in r²SCAN tried the charges +2, 0 and −2. This one was taken as the lowest of those over part of the gap. It needn't be the stable one at a given Fermi level.", "definition": "The highest point of the lowest path that was found on which the guest can travel without end in at least one direction, counted from the defect's lowest form (a form is a relaxed local minimum), at a fixed charge and spin. As for diffusion in equilibrium, the path needn't pass through that form, though a guest that starts there has to get out of it first. The guest may take a host atom's site while that atom stays beside it (within 3.3 Å for the lowest form, unless the path has a lower one, and about 4.6 Å on the way, or 0.3 Å more in the larger cell). It leaves out the energy to form the defect, and any trapping at others.", "method": "Plane-wave PAW DFT in our DFT code, on the host's r²SCAN lattice, with the supercell fixed and all atoms free. Forms were relaxed from many starts and joined by climbing-image elastic bands, in r²SCAN at 420 eV, in 144 sites with one mean-value k-point. The search then went on from its low forms and hops in 432 sites with the Γ point. In all it took 112 relaxations and 131 bands in r²SCAN. r²SCAN's barrier is from single points on the deciding structures, at 520 eV with one mean-value k-point. HSE06's adds to each of those the change from r²SCAN to HSE06 in the 144-site cell, where both relaxed the forms and the bands. HSE06 had no search of its own. The barrier has no spin polarisation. Single points at 420 eV, with the searches' k-points, then tested the lowest form and the highest saddle against r²SCAN's triplet and, if that lay under 2.5 eV above, against a start with opposite spins. Warnings about magnetism can come from those. A charged cell has a uniform background, and no correction, which would nearly cancel in a barrier. There is no zero-point, thermal, spin–orbit or added dispersion term.", "known_errors": "Against measured barriers of interstitials, r²SCAN missed 13 in covalent semiconductors, mostly silicon, by 0.11 eV on average (at worst 0.75 too low); 5 of H, Li and He in TiO₂, SnO₂ and In₂O₃ by 0.42 eV on average (at worst 1.15 too low); and 10 loosely measured ones, most in nitrides, by 0.43 eV on average (at worst 1.15 too low). HSE06 did about as well. None was of a halogen or in HfO₂, ZrO₂ or Al₂O₃, and a measured barrier can include trapping or be along a harder direction. The search can miss a lower form or path. A second one, with other random starts and twice the effort, moved 3 of 97 barriers by over 0.1 eV. VASP, on the same structures, came within 0.02 eV of 18 r²SCAN barriers of closed-shell defects in hosts with a gap, on average, and 0.11 at worst.", "migration_barrier_eV": {"r2SCAN": 0.72, "HSE06": 0.91}, "r2SCAN_barrier_is_for_travel": "along [1 1 0]", "directions": {"about": "These are r²SCAN's as relaxed, and those by extent count from form A. Directions and planes are in the conventional cell, and stand for their equivalents, which together may span more dimensions than one path does. All but the lowest had a lighter search, and so are upper bounds.", "r2SCAN_barriers_by_extent_of_travel_eV": {"along [1 1 0]": 0.72, "within the (0 0 1) plane": 0.82, "in all three dimensions": 1.35}}, "path": {"about": "Structures and energies here are r²SCAN's as relaxed, before the final single points, and energies count from form A. A letter stands for all of a form's copies by symmetry, and a hop may be taken either way. Up to five of the lowest forms are listed, with those on the path. Other atoms than those named may lie well off their sites.", "forms": {"A": {"r2SCAN_energy_eV": 0.0, "is": "S 0.8 Å from a site of Be, with a displaced Be atom 1.9 Å from it. Nearest to the guest are 2 O at 1.60 to 1.64 Å and 1 Be at 1.87 Å."}, "B": {"r2SCAN_energy_eV": 0.37, "is": "S 0.8 Å from a site of O, with a displaced O atom 1.5 Å from it. Nearest to the guest are 2 O at 1.51 to 1.67 Å and 2 Be at 1.91 to 2.05 Å."}, "C": {"r2SCAN_energy_eV": 0.43, "is": "S between the sites. Nearest to the guest are 2 O at 1.53 to 1.67 Å and 1 Be at 1.89 Å."}, "D": {"r2SCAN_energy_eV": 0.55, "is": "S 0.9 Å from a site of O, with a displaced Be atom 2.0 Å from it. Nearest to the guest are 1 O at 1.53 Å, 1 O at 1.78 Å and 1 Be at 1.98 Å."}, "E": {"r2SCAN_energy_eV": 0.6, "is": "S 0.7 Å from a site of Be, with a displaced Be atom 1.9 Å from it. Nearest to the guest are 2 O at 1.62 to 1.64 Å and 1 Be at 1.94 Å."}, "F": {"r2SCAN_energy_eV": 0.63, "is": "S 0.8 Å from a site of O. Nearest to the guest are 1 O at 1.51 Å, 1 Be at 1.96 Å and 1 O at 2.07 Å."}, "G": {"r2SCAN_energy_eV": 0.63, "is": "S between the sites. Nearest to the guest are 3 O at 1.68 to 1.75 Å and 1 Be at 1.86 Å."}}, "hops": [{"hop": 1, "between": ["D", "A"], "largest_moves": "S by 0.7 Å", "r2SCAN_energies_along_it_eV": [0.55, 0.57, 0.44, 0.12, 0.0]}, {"hop": 2, "between": ["D", "F"], "largest_moves": "S by 0.6 Å and Be by 0.6 Å", "r2SCAN_energies_along_it_eV": [0.55, 0.59, 0.7, 0.66, 0.63]}, {"hop": 3, "between": ["F", "C"], "largest_moves": "O by 0.5 Å and O by 0.5 Å", "r2SCAN_energies_along_it_eV": [0.63, 0.67, 0.6, 0.48, 0.43]}, {"hop": 4, "between": ["C", "G"], "largest_moves": "Be by 0.8 Å and S by 0.6 Å", "r2SCAN_energies_along_it_eV": [0.43, 0.72, 0.71, 0.67, 0.63], "is_the_highest": true}, {"hop": 5, "between": ["A", "A"], "largest_moves": "Be by 1.2 Å and S by 0.5 Å", "r2SCAN_energies_along_it_eV": [0.0, 0.3, 0.68, 0.3, 0.0]}], "a_sequence_of_hops_that_repeats": [1, 2, 3, 4, 4, 3, 2, 1, 5], "at_the_highest_saddle": "Nearest to the guest are 2 O at 1.53 to 1.70 Å, 1 Be at 1.87 Å and 1 O at 2.08 Å."}, "r2SCAN_as_relaxed_by_sites_in_the_supercell_eV": {"144": 0.81, "432": 0.72, "144, for the larger cell's form and saddle": 0.81}, "structures": {"about": "The cells are the host's r²SCAN ones. The atoms are those within 4.5 Å of the guest, in Å from it, as r²SCAN relaxed them. The saddle needn't lie beside the lowest form.", "space_group": "P6_3mc (186)", "conventional_cell_ang": [[2.69, 0.0, 0.0], [-1.345, 2.33, 0.0], [0.0, 0.0, 4.37]], "supercell_ang": [[0.0, 13.979, 0.0], [-12.106, 6.99, 0.0], [0.0, 0.0, 17.479]], "lowest_form": ["S 0.00 0.00 0.00", "O -0.57 0.32 1.46", "O 0.93 1.10 -0.79", "Be -1.30 -0.19 -1.33", "O -0.82 -1.76 -1.13", "Be 2.25 0.09 -0.29", "Be 0.69 -2.26 -0.38", "Be 0.87 1.06 2.01", "O 2.10 0.16 1.36", "Be -0.66 -1.64 1.94", "O 2.05 -1.43 -0.91", "O 0.68 -2.23 1.31", "O -2.29 0.97 -1.05", "Be 0.72 2.66 -0.29", "Be 0.70 0.94 -2.65", "O 0.72 2.52 1.34", "O -0.73 0.10 -2.85", "Be -2.11 1.00 1.87", "Be 2.05 -1.44 1.87", "Be -2.11 -2.34 -0.39", "O -2.00 -2.19 1.27", "Be -2.07 2.49 -0.38", "Be -0.69 -1.66 -2.72", "O -0.68 3.22 -0.89", "O -2.02 2.48 1.27", "Be -3.50 0.14 -0.37", "Be 2.04 -1.44 -2.57", "O -3.35 0.14 1.27", "Be -2.23 1.04 -2.68", "O 2.00 0.13 -3.07", "O 3.44 0.92 -0.89", "O 0.72 0.94 3.56", "O -3.38 -1.43 -0.93", "Be -0.67 3.27 1.85", "O -0.66 -1.43 3.50", "O 0.70 -2.24 -3.13", "O 0.68 -3.79 -0.90", "O 2.05 3.29 -0.89", "O 0.66 2.46 -3.07", "Be 3.45 0.94 1.88", "Be 3.39 -2.23 -0.36", "Be -3.36 -1.42 1.83", "Be -0.66 0.14 4.04", "O -2.01 0.92 3.48", "Be -0.68 3.26 -2.55", "O 3.37 -2.20 1.29", "Be 3.40 2.49 -0.34", "Be 0.69 -3.80 1.84", "O 2.03 -1.42 3.50", "Be 2.07 3.30 1.86", "Be 3.39 0.91 -2.55", "O 3.39 2.48 1.31", "O -2.09 -2.25 -3.17", "O -2.07 -3.85 -0.91"], "highest_saddle": ["S 0.00 0.00 0.00", "O -0.73 1.35 -0.02", "O -0.50 -0.67 -1.48", "Be -0.61 -1.35 1.13", "O 1.00 -1.80 0.33", "Be -0.55 1.05 -1.84", "Be 1.21 1.75 0.93", "Be 1.04 -1.71 -1.32", "O 2.37 0.81 0.34", "Be 2.31 -0.82 0.89", "O -1.94 -1.73 0.38", "O 0.91 1.61 -1.96", "Be 2.26 0.78 -1.34", "Be -2.02 1.70 0.85", "O -0.50 -0.88 2.59", "Be -1.94 -1.63 -1.25", "O 2.22 -0.79 -1.86", "O 0.88 1.52 2.45", "Be -0.49 0.75 3.02", "O -1.96 1.64 -2.02", "O -3.20 0.76 0.30", "O 0.93 3.16 0.30", "O -1.83 1.53 2.46", "O 2.21 -0.81 2.51", "Be -3.23 -0.81 0.89", "Be 0.92 -3.30 0.89", "Be 0.89 3.16 -1.36", "Be -3.22 0.78 -1.37", "Be 0.90 -1.62 3.10", "O -3.17 -0.78 -1.87", "O -1.91 3.22 0.30", "O 0.87 -3.15 -1.89", "Be 2.24 0.75 3.05", "Be -1.90 -3.27 0.88", "Be -1.88 3.18 -1.36", "O 3.60 -1.58 0.31", "O -0.49 -3.94 0.33", "Be -1.88 -1.62 3.12", "Be -0.49 3.90 0.84", "Be 0.94 1.59 -3.60", "O -1.82 -3.11 -1.86", "Be 3.68 1.57 0.87", "Be -0.48 -0.78 -4.02", "O -0.49 0.79 -4.02", "O -3.18 -0.80 2.52", "O 0.87 -3.17 2.52", "Be 3.60 -1.57 -1.34", "Be -0.49 -3.92 -1.33", "Be 2.23 -0.78 -3.54", "O 3.57 1.55 -1.88", "O -0.49 3.88 -1.88", "Be -1.93 1.61 -3.64", "Be 0.86 3.11 3.04", "O 0.87 -1.56 -4.06", "O -1.83 -3.16 2.52", "Be -3.18 0.76 3.04"]}, "warnings_in_any_run_including_those_set_aside": {"cutoff_below_recommended": "The cutoff of 420 eV is below the recommended 500 eV.", "neb_end_point": "The first end point is at least 0.210 eV higher than another geometry on the same side of the energy maximum, so the barrier from this end point is underestimated.", "lost_moment": "An atom or the cell lost its initial magnetic moment."}, "run_times": ["a first look at one charge, with several r²SCAN relaxations side by side, in our DFT code (145 atoms): 289 s on 16 vCPUs (AMD EPYC).", "a stretch of the search, which is many r²SCAN relaxations and elastic bands, in our DFT code, 3 runs (145 to 433 atoms): 5,005 to 6,458 s each on 16 vCPUs (AMD EPYC).", "r²SCAN single point, in our DFT code, 2 runs (145 atoms): 21 to 24 s each on 16 vCPUs (AMD EPYC).", "r²SCAN single point, at the higher cutoff and on the finer mesh, in our DFT code, 4 runs (433 atoms): 75 to 92 s each on 16 vCPUs (AMD EPYC).", "relaxations in r²SCAN and then in HSE06, in our DFT code (145 atoms): 98 s on 16 vCPUs (AMD EPYC).", "elastic bands in r²SCAN and then in HSE06, with their ends' relaxations, in our DFT code, 3 runs (145 atoms): 494 to 535 s each on 16 vCPUs (AMD EPYC).", "HSE06 single point, in our DFT code (145 atoms): 67 s on 16 vCPUs (AMD EPYC).", "r²SCAN single points that test a closed shell against spin-polarised states, in our DFT code, 2 runs (145 to 433 atoms): 48 to 136 s each on 16 vCPUs (AMD EPYC).", "r²SCAN and HSE06 single points that test a closed shell against spin-polarised states, in our DFT code (145 atoms): 266 s on 16 vCPUs (AMD EPYC)."]}